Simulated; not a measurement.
{"formula": "K2Hg7", "space_group": "P-3m1", "property": "electric field gradients and quadrupole couplings", "method": {"name": "r²SCAN", "program": "dft", "known_error": "These runs use's own PAW data, which differ from the ground state's."}, "notes": ["The gradients are for atoms at rest. Vzz is the tensor's principal value of largest size. A coupling is the size of eQVzz/h, for the isotope's tabulated quadrupole moment Q (Stone, IAEA, INDC(NDS)-0833, 2021). A site's number counts its element's sites in the structure's order.", "Spin–orbit coupling is left out, which can move the gradients at and beside Hg. In our tests it moved some heavy elements' by next to nothing, and Bi's in Bi₂Se₃ by over half."], "caution": "Some of these results are doubtful; see the notes after them.", "values": {"sites": {"K": {"Vzz_1e21_V_per_m2": -0.19, "asymmetry": 0.0, "isotope": "39K", "quadrupole_coupling_size_MHz": 0.27, "highest_NQR_line_MHz": 0.135}, "Hg1": {"Vzz_1e21_V_per_m2": 1.28, "asymmetry": 0.0, "Vzz_axis": "along c", "isotope": "201Hg", "quadrupole_coupling_size_MHz": 12.0, "highest_NQR_line_MHz": 5.99}, "Hg2": {"Vzz_1e21_V_per_m2": -6.46, "asymmetry": 0.1, "Vzz_axis": "at 21° to its shortest bond (to Hg)", "isotope": "201Hg", "quadrupole_coupling_size_MHz": 60.4, "highest_NQR_line_MHz": 30.3}}}, "structure": {"cell": {"a": 6.967, "c": 6.304}, "sites": [["K", "2d", "1/3", "2/3", 0.1628], ["Hg", "1a", 0, 0, 0], ["Hg", "6i", 0.1822, 0.8178, 0.6693]], "relaxed_in": "r²SCAN", "starting_structure": "a calculated one from the Materials Project"}, "ground_state": {"method": "r²SCAN", "program": "dft", "energy_above_hull_meV_per_atom": 0, "magnetic_order": "none"}, "notes_on_the_results": {"notes": ["At Hg1, a coarser mesh of k-points changes the gradient by 8%.", "At Hg2, a coarser mesh of k-points changes the gradient by 6%.", "At K, a coarser mesh of k-points may change the gradient by up to a quarter, or by 0.04 × 10²¹ V/m² where it is small.", "We haven't compared a gradient at Hg1 and Hg2 with measurement, so the known error doesn't cover it."]}, "run_times": {"this_property": ["r²SCAN single point with electric field gradients (9 atoms, 1,911 k-points): 1.9 min on 4 vCPUs (Intel Xeon).", "r²SCAN single point with electric field gradients on a coarser k-mesh as a check (9 atoms, 810 k-points): 80 s on 4 vCPUs (Intel Xeon).", "Together these used 13 vCPU-minutes."]}}